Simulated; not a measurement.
{"formula": "LaPd4Ag2", "space_group": "I4/mmm", "property": "plasma frequency and Fermi velocity", "method": {"name": "r²SCAN", "program": "The DFT code and BoltzTraP2 26.3.1", "known_error": "In our tests on 28 metals, its plasma frequencies missed the measured ones by 13% in the median and were mostly too high, most of all in the magnets Fe and FeSn, at 1.7 and 2.6 times the measured."}, "notes": ["BoltzTraP2 interpolated the bands from 163 irreducible k-points. The sums over the Fermi surface are at 300 K, without spin–orbit coupling. The plasma frequency is Drude's, unscreened. All electrons are taken to have one mean free path λ, which isn't calculated. Correlations that make electrons heavier are left out."], "values": {"plasma_frequency_eV": 3.86, "rms_fermi_velocity_1e5_m_per_s": 5.06, "resistivity_times_mean_free_path_1e-16_ohm_m2": 18.3, "lowest_plasma_frequency_eV": 3.85, "highest_plasma_frequency_eV": 3.89, "resistivity_times_mean_free_path_along_best_axis_1e-16_ohm_m2": 16.8, "resistivity_times_mean_free_path_along_worst_axis_1e-16_ohm_m2": 19.2}, "structure": {"cell": {"a": 6.848, "c": 5.444}, "sites": [["La", "2a", 0, 0, 0], ["Pd", "8h", 0.3002, 0.3002, 0], ["Ag", "4d", 0, 0.5, 0.25]], "relaxed_in": "r²SCAN", "starting_structure": "a calculated one from the Alexandria database"}, "ground_state": {"method": "r²SCAN", "program": "dft", "energy_above_hull_meV_per_atom": 43, "magnetic_order": "none"}, "notes_on_the_results": {"notes": ["The plasma frequency is 3.85 eV in the ab plane and 3.89 along c, with a root mean square of 3.86. On their own k-mesh, these sums have 0.41 states per eV and atom at the Fermi level.", "The resistivity times λ is 19.2 × 10⁻¹⁶ Ω m² in the ab plane and 16.8 along c, with a harmonic mean of 18.3."]}, "run_times": {"this_property": ["r²SCAN single point with band energies, 2 runs (7 atoms, 7×7×7 k-mesh): 15 s (bands at 75 k-points) and 24 s (bands at 163 k-points) on 4 vCPUs (AMD EPYC).", "r²SCAN single point with band energies (7 atoms, 7×7×7 k-mesh, bands at 320 k-points): 11 s on 16 vCPUs (AMD EPYC).", "BoltzTraP2, band interpolation and Boltzmann transport, 2 runs (7 atoms): 5 s (3 bands, 75 irreducible k-points) and 6 s (4 bands, 163 irreducible k-points) on 4 vCPUs (AMD EPYC).", "Together these used 6.3 vCPU-minutes."]}}